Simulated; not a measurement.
{"formula": "Mg3Al2Si3O12", "space_group": "Ia-3d", "property": "spin–orbit splittings at the band edges", "method": {"name": "r²SCAN with spin–orbit coupling", "program": "dft", "known_error": "In our tests on 11 semiconductors with no atom heavier than tellurium, r²SCAN's split-off energies were typically 5% under the measured ones (in Carrier and Wei, arXiv:cond-mat/0403409), while its gaps are usually too narrow, and its spin splittings have had only one test against measurement (Sakano et al., arXiv:1205.3005)."}, "notes": ["The bands, and so the gap, were made self-consistent with spin–orbit coupling, with no atom moved.", "The crystal has an inversion, which with time reversal keeps every level twofold, so no band's spins are split.", "The remaining notes are on the crystal's structure and ground state.", "The gap in r²SCAN is typically 20 to 30% too narrow, by our tests."], "values": {"r²SCAN_gap_without_the_coupling_eV": 6.04, "r²SCAN_gap_with_the_coupling_eV": 6.04, "valence_top_at": "H", "conduction_bottom_at": "Γ", "valence_spin_splitting_meV": 0, "valence_spin_splitting_coefficient_α_eV_Å": 0, "conduction_spin_splitting_meV": 0, "conduction_spin_splitting_coefficient_α_eV_Å": 0}, "measured": ["Measured: band gap 8.7 eV (pyrope, 300 K, normal-incidence specular reflectance)."], "structure": {"cell": {"a": 11.449}, "sites": [["Mg", "24c", 0.125, 0, 0.25], ["Al", "16a", 0, 0, 0], ["Si", "24d", 0.375, 0, 0.25], ["O", "96h", 0.033, 0.5506, 0.3467]], "relaxed_in": "r²SCAN", "starting_structure": "a measured one from the Crystallography Open Database"}, "ground_state": {"method": "r²SCAN", "program": "dft", "energy_above_hull_meV_per_atom": 17, "magnetic_order": "none"}, "notes_on_the_results": {"notes": ["Without the coupling, neither edge is a threefold level that lies clear of the other bands, so no split-off energy is given."]}, "run_times": {"this_property": ["r²SCAN+SOC single point with band energies (80 atoms, 3×3×3 k-mesh, with a search for the band edges over many further k-points): 67 s on 16 vCPUs (Intel Xeon)."]}}